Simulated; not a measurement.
{"formula": "C6H12N6O9Pb", "space_group": "P-1", "property": "Bader charges", "method": {"name": "r²SCAN+rVV10, with Bader's analysis of the density", "program": "our DFT code", "known_error": "In our tests on over 100 crystals, our DFT code's and VASP's mean charges of an element differed by 0.01 e in the median, and by about 0.3 e at most, in perchlorates, where our DFT code's match a calculation with all the electrons."}, "notes": ["Sites are numbered by element in the order of the structure's list, and are given only where an element's atoms differ by 0.05 e or more.", "A Bader charge is not an oxidation state: in a salt it's usually smaller, and in an alloy it also counts how the atoms share the space.", "Our own script averages the atoms' charges, and gives any maximum of the density on a bond between two like atoms of a non-metal or metalloid to those atoms.", "The values leave out spin–orbit coupling.", "The remaining notes are on the crystal's structure and ground state.", "The gap in r²SCAN+rVV10 is typically 20 to 30% too narrow, by our tests."], "structure": {"cell": {"a": 7.358, "b": 9.055, "c": 11.409, "alpha": 69.41, "beta": 78.7, "gamma": 67.34}, "sites": [["Pb", "2i", 0.164, 0.4536, 0.1632], ["C", "2i", 0.0566, 0.6966, 0.354], ["C", "2i", 0.148, 0.3045, 0.6492], ["C", "2i", 0.1567, 0.1859, 0.9968], ["C", "2i", 0.1966, 0.1608, 0.8685], ["C", "2i", 0.2615, 0.572, 0.6887], ["C", "2i", 0.3262, 0.385, 0.7575], ["O", "2i", 0.0867, 0.6645, 0.7001], ["O", "2i", 0.0886, 0.3305, 0.0069], ["O", "2i", 0.204, 0.586, 0.3242], ["O", "2i", 0.2486, 0.739, 0.0538], ["O", "2i", 0.2914, 0.9866, 0.5214], ["O", "2i", 0.3043, 0.2175, 0.3815], ["O", "2i", 0.3536, -0.0019, 0.3252], ["O", "2i", 0.3648, 0.6115, 0.9111], ["O", "2i", 0.4985, 0.7789, 0.9278], ["N", "2i", 0.0671, 0.817, 0.3894], ["N", "2i", 0.166, 0.3215, 0.7692], ["N", "2i", 0.1984, 0.048, 0.0939], ["N", "2i", 0.3168, 0.0686, 0.4079], ["N", "2i", 0.3717, 0.7096, 0.9622], ["N", "2i", 0.4004, 0.6286, 0.6175], ["H", "2i", 0.0593, 0.1004, 0.5825], ["H", "2i", 0.0937, 0.1042, 0.861], ["H", "2i", 0.1621, 0.4153, 0.5736], ["H", "2i", 0.1994, 0.8243, 0.3943], ["H", "2i", 0.1927, 0.0573, 0.1806], ["H", "2i", 0.2642, 0.1939, 0.6305], ["H", "2i", 0.2516, 0.9321, 0.0814], ["H", "2i", 0.3461, 0.0706, 0.8604], ["H", "2i", 0.3608, 0.3688, 0.8511], ["H", "2i", 0.3715, 0.7551, 0.5823], ["H", "2i", 0.4607, 0.3161, 0.7107], ["H", "2i", 0.4565, 0.4494, 0.377]], "relaxed_in": "r²SCAN+rVV10", "starting_structure": "a measured one from the Crystallography Open Database"}, "values": {"mean_charges_e": {"Pb": 1.53, "C": 0.93, "O": -0.81, "N": -0.56, "H": 0.29}, "charges_of_unlike_sites_e": {"C1": 1.55, "C2": 0.31, "C3": 1.56, "C4": 0.31, "C5": 1.56, "C6": 0.31, "O1": -1.24, "O2": -1.26, "O3": -1.26, "O4": -0.63, "O5": -0.61, "O6": -0.56, "O7": -0.58, "O8": -0.55, "O9": -0.57, "N1": -1.34, "N2": -1.09, "N3": -1.34, "N4": 0.9, "N5": 0.88, "N6": -1.34, "H1": 0.52, "H2": 0.07, "H3": 0.06, "H4": 0.48, "H5": 0.49, "H6": 0.09, "H7": 0.51, "H8": 0.1, "H9": 0.11, "H10": 0.51, "H11": 0.05, "H12": 0.5}, "mean_basin_volumes_Å3": {"Pb": 21.1, "C": 6.3, "O": 15.4, "N": 11.9, "H": 4.4}}, "ground_state": {"method": "r²SCAN+rVV10", "program": "our DFT code", "energy_above_hull_meV_per_atom": 342, "magnetic_order": "none"}, "notes_on_the_results": {"notes": ["The basins leave out 2% of the cell, where the density is under 0.001 electrons per bohr³."]}, "run_times": {"this_property": ["Our DFT code, r²SCAN+rVV10 single point with Bader charges (68 atoms, 60 k-points): 24 s on 16 vCPUs (AMD EPYC)."]}}